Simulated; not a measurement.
{"formula": "Au5CdAl2", "space_group": "Immm", "property": "optical response and colour of a metal", "method": {"name": "r²SCAN", "program": "dft", "known_error": "In our tests on 21 metals, its reflectance near 633 nm missed the measured one by 4 percentage points in the median, but by 19 to 28 in copper, TiN and AuAl₂, and in an earlier test by 38 in VN."}, "notes": ["The spectrum is that of independent particles, without local fields or spin–orbit coupling. The free electrons' damping isn't calculated, but taken as 0.1 eV. The transitions between bands are smeared by 0.1 eV, and their lifetimes, which would smooth peaks and dips, are left out.", "A reflectance is a flat surface's at normal incidence, and the colour is that of its mirror reflection in daylight. They and ε are means over polarisations. The film is free-standing and has that mean ε, and the sunlight is AM1.5G. The sphere is far smaller than the wavelength, and a value for a range is a mean over photon energy.", "r²SCAN puts the filled d bands of Au too high, so any transitions from them begin too low, in a true metal by some tenths of an eV.", "The lowest plasmon is taken as the first energy at which ε₁ rises through zero with an ε₂ under 2, or under 5 if that zero is sharp."], "values": {"unscreened_plasma_energy_of_free_electrons_eV": 6.86, "least_unscreened_plasma_energy_over_polarisations_eV": 6.35, "polarisation_of_plasmon_and_onset": "along b", "lowest_plasmon_eV": null, "interband_onset_eV": null, "reflectance_percent": {"450 nm": 63, "550 nm": 68, "633 nm": 78, "650 nm": 79}, "permittivity_at_633_nm": {"ε1": -18, "ε2": 14}, "interband_ε2": {"0.5 eV": 64, "0.75 eV": 43, "1 eV": 34, "1.25 eV": 31, "1.5 eV": 31, "2 eV": 12, "3 eV": 9.1, "5 eV": 3.9}, "plasmonic_quality_−ε1/ε2_at_633_nm": 1.4, "colour_CIELAB": {"L*": 87, "a*": 5, "b*": 6, "C*": 8}, "sunlight_absorbed_by_an_opaque_piece_percent": 25, "daylight_through_a_10_nm_film_percent": 30, "width_of_hyperbolic_range_eV": 0.0, "absorption_of_a_small_sphere_in_water_um2_per_um3": {"400 to 700 nm": 18, "700 to 1350 nm": 2.8}, "mean_interband_ε2_from_800_to_2500_nm": 38}, "structure": {"cell": {"a": 4.006, "b": 5.654, "c": 13.064}, "sites": [["Au", "2a", 0, 0, 0], ["Au", "8l", 0, 0.25, 0.3709], ["Cd", "2d", 0.5, 0, 0.5], ["Al", "4i", 0, 0, 0.2084]], "relaxed_in": "r²SCAN", "starting_structure": "a calculated one from the Alexandria database"}, "ground_state": {"method": "r²SCAN", "program": "dft", "energy_above_hull_meV_per_atom": 8, "magnetic_order": "none"}, "notes_on_the_results": {"notes": ["The free electrons' plasma energy is 6.86 eV (7.1 along a, 7.2 along b and 6.3 along c). The plasmon is given for light polarised along b, where the crystal conducts best. That polarisation's ε₁ first rises through zero at 7.55 eV, but with an ε₂ of 3.1 that is too damped to count as a plasmon. With such a loss a zero counts only if its width is under a fifth of its energy, and this one's width is more than that energy. That polarisation has no plasmon up to 21 eV.", "For light polarised along b, the ε₂ of the transitions between bands is already over 1 at 0.3 eV, the lowest energy that is looked at, so no onset is given.", "At 633 nm, depending on the polarisation, it reflects 79% along a, 79% along b and 76% along c, a contrast of 3 points.", "The absorption of a small sphere of it in water has no strong, clear peak between 0.5 and 5 eV, but rises to 120 μm² per μm³ by 5 eV. The sphere's plasmon needs ε₁ near −3.5 and a small ε₂.", "From 6.50 eV to 7.56 eV, ε₁ is negative for one polarisation and positive for another. But to count as hyperbolic it has to be larger in size than ε₂ in both, and no such range is 0.05 eV wide. Within that stretch it comes nearest at 7.04 eV, where ε is −0.06 + 3.0i along a, −0.21 + 3.1i along b and 0.15 + 3.0i along c."]}, "run_times": {"this_property": ["r²SCAN single point with independent-particle optics (8 atoms, 384 k-points, 107 bands, k·p interpolation between the k-points): 56 s on 4 vCPUs (AMD EPYC)."]}}